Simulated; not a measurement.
{"material": "amorphous SiO₂/largely crystalline HfO₂ with an oxide layer of 75% Th and 25% B", "family": "dipole layers between amorphous silica and largely crystalline hafnia", "design": {"dopant": "B", "codopant": "Th", "share": 75}, "added_cations_1e14_per_cm2": {"B": 1.81, "Th": 5.44}, "method": "Learned potentials made this structure. NEP89 quenched the two films, and PET-MAD relaxed them, and then, with every mass set to 25 u, melted the middle of the stack at 5000 K, held it at 3200 K for 4.5 ps, cooled it to 1400 K in 9 ps and then to 100 K, and relaxed it. r²SCAN at 500 eV (PAW, Γ point, dipole correction) then relaxed it for up to 12 steps, towards 0.12 eV/Å. Atoms tagged 0 stayed where the potentials put them, and those tagged 2 moved as one body. The undoped stacks' and crystalline oxides' values were calculated beforehand in the DFT code, with the same PAW files. A threshold shift is the vacuum step of a blank, which is the same stack with a layer of HfO₂, less this stack's.", "check_against_measurements": "This method missed its check: for six elements, differences between mean shifts were 0.32 V off, where 0.25 was allowed and predicting no change gives 0.44. That supports a large change's direction, and not its size. The other quantities are unchecked. No measured shift was compared for B. No measured shift was compared for Th.", "limits": "There is no silicon channel, gate metal or fixed charge, and the layer was put at the interface by hand. The potentials have no explicit long-range electrostatics. PET-MAD's energies favour large dipoles more than r²SCAN's do, so it probably exaggerates differences between layers. The slab's free faces can set its gap. The melt's height is fixed by an assumed volume for each oxide, which the added thickness mostly repeats.", "note": "This is one small glass. Its step scatters from glass to glass by 0.6 to 1.2 V, depending on the layer, so only the mean of many is a prediction. A state's shares are as the DFT code divides it among the atoms, and another division would give other shares.", "zero_of_the_shifts": "The blank only adds HfO₂ to HfO₂, which should shift nothing, yet its vacuum step lies 0.26 ± 0.05 V from that of the stack with no layer, for an unknown cause. So the zero of these shifts is unsure by about that much, and those from the blank were mostly more negative than the measured ones.", "threshold_shift_of_all_cells_V": {"mean": -0.376, "standard_error": 0.064, "cells": 128, "mean_from_the_stack_with_no_layer": -0.111}, "r2SCAN": {"vacuum_step_hafnia_less_silica_eV": -1.204, "slab_gap_eV": 3.837, "highest_filled_state_shares": {"Si": 0.0, "O": 0.89, "Hf": 0.01, "Th": 0.1, "B": 0.0}, "lowest_empty_state_shares": {"Si": 0.0, "O": 0.39, "Hf": 0.61, "Th": 0.0, "B": 0.0}, "threshold_shift_V": -0.397, "largest_force_left_eV_per_angstrom": 0.077, "dopants": {"B": {"effective_coordination_number": 3.0, "oxygen_bond_angstrom": 1.38, "share_of_its_oxygens_on_Si": 0.0, "share_of_its_oxygens_on_Hf": 0.67}, "Th": {"effective_coordination_number": 5.61, "oxygen_bond_angstrom": 2.337, "share_of_its_oxygens_on_Si": 0.12, "share_of_its_oxygens_on_Hf": 0.67}}, "Si_O_Si_bridges": 46, "oxygens_on_one_Si": 4, "O_O_bonds": 0}, "structure_from_the_learned_potentials": {"cell_angstrom": [10.5, 10.5, 30.0], "elements": "Si Si Si Si O Si O O O O O O O O Si O Si O O O O Si Si O Si O Si Si O Si O Si O O Si O O Si Si O Si O O O Si O Si O O O O O O O O Si O O O Si O O O O O O Si O O O Si O O O O Hf Hf Hf O O Hf O Hf O Hf O O Hf O O Hf Hf O O Hf Hf O O Hf Hf O O O O Hf O O Hf O Hf O O Hf O O O O O O O Hf O O O O Hf Hf O O O O O Hf Hf O O O O O O O O Hf Hf O O Th Th O Th B O Th Th B O O Th O O O O O O O O O", "tags": "10110101010010101001100110010000001010010001110011011111001011010101111012222222211112211112212111111122111221212121221211121121221112221212222211111111111111111111111", "positions_angstrom": [[4.32, 10.129, 13.738], [0.029, 0.477, 6.483], [4.352, 1.134, 11.197], [1.446, 1.058, 10.142], [0.359, 4.674, 5.844], [9.487, 2.591, 11.235], [9.82, 3.483, 7.866], [8.914, 1.299, 12.001], [0.684, 6.24, 8.054], [7.305, 10.096, 12.75], [0.181, 1.954, 5.832], [3.672, 9.9, 8.136], [10.331, 7.584, 10.232], [10.15, 7.222, 5.855], [4.534, 3.845, 9.797], [7.643, 7.976, 5.933], [10.309, 6.169, 9.394], [6.54, 6.491, 7.731], [8.519, 3.264, 5.563], [4.984, 10.433, 10.3], [1.471, 8.222, 12.422], [5.299, 6.483, 8.743], [2.772, 0.63, 7.534], [1.608, 4.694, 12.743], [8.496, 10.208, 11.734], [7.267, 3.893, 7.786], [9.726, 9.904, 9.004], [3.108, 4.882, 12.113], [4.418, 3.445, 8.235], [9.18, 8.419, 6.36], [9.658, 9.838, 5.684], [4.358, 3.107, 6.664], [4.987, 6.878, 5.652], [2.139, 1.494, 8.762], [0.185, 5.003, 12.067], [1.559, 10.446, 6.692], [4.02, 8.765, 12.886], [0.732, 6.16, 6.424], [6.57, 6.749, 6.143], [5.265, 7.986, 9.349], [3.713, 6.039, 6.315], [9.44, 8.628, 7.979], [3.912, 6.239, 7.919], [5.016, 2.507, 10.614], [4.253, 9.237, 9.504], [3.368, 6.466, 11.886], [8.556, 4.02, 8.74], [9.779, 0.637, 7.928], [4.128, 4.261, 13.159], [10.08, 6.44, 12.555], [2.232, 6.563, 5.922], [0.423, 2.195, 10.622], [5.439, 5.233, 9.802], [9.649, 9.139, 12.295], [8.471, 3.126, 10.084], [10.478, 7.848, 11.833], [7.074, 5.351, 5.492], [8.817, 5.601, 9.064], [9.667, 3.776, 12.342], [9.993, 3.36, 6.255], [0.446, 5.124, 10.46], [2.705, 0.992, 11.161], [3.708, 4.437, 5.967], [0.615, 10.159, 9.878], [3.584, 1.677, 6.576], [5.742, 2.39, 15.019], [7.146, 3.866, 6.161], [3.182, 4.229, 10.615], [3.032, 8.641, 10.398], [8.521, 10.0, 10.102], [3.016, 8.017, 11.885], [5.812, 2.971, 5.931], [4.545, 3.35, 17.32], [0.687, 6.729, 24.455], [7.69, 6.728, 24.448], [4.19, 0.11, 22.977], [5.939, 2.774, 24.078], [7.689, 0.112, 22.979], [5.939, 4.245, 22.685], [9.441, 6.773, 22.492], [9.438, 2.774, 24.084], [9.583, 0.488, 18.835], [4.062, 9.555, 19.294], [9.784, 8.34, 18.259], [0.811, 9.686, 18.835], [5.94, 6.772, 22.492], [9.44, 4.245, 22.693], [4.348, 4.443, 18.933], [7.758, 8.061, 20.325], [4.275, 5.598, 20.83], [9.556, 1.699, 20.426], [7.69, 5.359, 22.974], [7.685, 3.922, 24.505], [0.695, 5.677, 20.86], [0.69, 5.361, 22.98], [0.562, 4.368, 19.169], [3.982, 2.861, 20.176], [5.782, 8.486, 18.799], [4.358, 3.84, 15.102], [2.258, 1.79, 20.337], [8.96, 2.468, 15.821], [5.537, 0.621, 18.803], [2.436, 1.525, 22.495], [2.438, 9.498, 22.694], [9.552, 7.14, 20.34], [0.697, 0.377, 20.781], [7.267, 8.152, 16.573], [0.687, 0.112, 22.98], [5.941, 1.522, 22.494], [5.905, 7.028, 20.315], [2.435, 6.776, 22.496], [2.552, 0.383, 18.928], [4.189, 5.36, 22.976], [0.683, 8.228, 20.511], [4.191, 6.726, 24.45], [4.696, 0.87, 12.743], [9.438, 9.496, 22.688], [4.19, 3.919, 24.503], [4.176, 0.399, 20.925], [5.94, 9.494, 22.688], [5.744, 1.733, 20.424], [7.638, 0.804, 20.69], [7.634, 5.404, 20.697], [0.689, 1.479, 24.455], [2.78, 2.724, 15.475], [10.381, 6.588, 16.939], [2.439, 2.774, 24.08], [1.274, 2.571, 18.5], [7.688, 9.17, 24.505], [0.686, 9.172, 24.506], [0.441, 4.652, 17.015], [5.492, 6.051, 18.528], [2.443, 6.911, 20.378], [2.438, 8.024, 24.082], [4.19, 9.169, 24.504], [0.689, 3.922, 24.508], [0.665, 2.998, 20.806], [7.689, 1.479, 24.454], [4.192, 8.102, 20.73], [4.188, 1.477, 24.449], [2.439, 4.246, 22.691], [9.438, 1.525, 22.498], [5.94, 8.022, 24.078], [9.438, 8.023, 24.078], [5.476, 9.927, 14.85], [4.574, 5.766, 15.682], [0.607, 2.352, 16.186], [7.706, 9.753, 18.404], [9.706, 5.894, 18.798], [5.099, 7.574, 16.622], [8.392, 8.169, 15.756], [4.085, 9.451, 17.176], [4.677, 1.025, 16.526], [0.886, 9.47, 14.916], [7.655, 4.183, 20.013], [2.443, 5.298, 18.978], [8.909, 9.358, 15.351], [7.88, 0.992, 14.675], [10.483, 0.874, 14.453], [1.317, 7.638, 16.161], [6.446, 3.57, 19.723], [0.905, 10.475, 16.902], [2.989, 10.444, 14.623], [9.041, 6.98, 15.566], [8.837, 3.517, 19.723], [7.012, 0.521, 16.724], [2.47, 8.262, 18.84]]}, "structure_after_r2SCAN": {"cell_angstrom": [10.5, 10.5, 30.0], "elements": "Si Si Si Si O Si O O O O O O O O Si O Si O O O O Si Si O Si O Si Si O Si O Si O O Si O O Si Si O Si O O O Si O Si O O O O O O O O Si O O O Si O O O O O O Si O O O Si O O O O Hf Hf Hf O O Hf O Hf O Hf O O Hf O O Hf Hf O O Hf Hf O O Hf Hf O O O O Hf O O Hf O Hf O O Hf O O O O O O O Hf O O O O Hf Hf O O O O O Hf Hf O O O O O O O O Hf Hf O O Th Th O Th B O Th Th B O O Th O O O O O O O O O", "tags": "10110101010010101001100110010000001010010001110011011111001011010101111012222222211112211112212111111122111221212121221211121121221112221212222211111111111111111111111", "positions_angstrom": [[4.194, 10.126, 13.716], [0.029, 0.477, 6.483], [4.334, 1.138, 11.206], [1.439, 1.066, 10.141], [0.359, 4.674, 5.844], [9.482, 2.594, 11.224], [9.82, 3.483, 7.866], [8.906, 1.305, 11.976], [0.684, 6.24, 8.054], [7.25, 10.138, 12.725], [0.181, 1.954, 5.832], [3.672, 9.9, 8.136], [10.301, 7.602, 10.216], [10.15, 7.222, 5.855], [4.516, 3.849, 9.797], [7.643, 7.976, 5.933], [10.302, 6.181, 9.39], [6.54, 6.491, 7.731], [8.519, 3.264, 5.563], [4.965, 10.435, 10.309], [1.433, 8.224, 12.387], [5.299, 6.483, 8.743], [2.772, 0.63, 7.534], [1.586, 4.735, 12.731], [8.456, 10.225, 11.732], [7.267, 3.893, 7.786], [9.726, 9.904, 9.004], [3.082, 4.895, 12.078], [4.418, 3.445, 8.235], [9.18, 8.419, 6.36], [9.658, 9.838, 5.684], [4.358, 3.107, 6.664], [4.987, 6.878, 5.652], [2.139, 1.494, 8.762], [0.163, 5.026, 12.053], [1.559, 10.446, 6.692], [3.986, 8.768, 12.832], [0.732, 6.16, 6.424], [6.57, 6.749, 6.143], [5.263, 7.991, 9.341], [3.713, 6.039, 6.315], [9.44, 8.628, 7.979], [3.912, 6.239, 7.919], [4.991, 2.513, 10.62], [4.246, 9.238, 9.506], [3.336, 6.474, 11.824], [8.556, 4.02, 8.74], [9.779, 0.637, 7.928], [4.104, 4.276, 13.116], [10.032, 6.454, 12.536], [2.232, 6.563, 5.922], [0.419, 2.214, 10.608], [5.434, 5.231, 9.799], [9.614, 9.15, 12.301], [8.459, 3.128, 10.079], [10.439, 7.86, 11.817], [7.074, 5.351, 5.492], [8.817, 5.601, 9.064], [9.657, 3.789, 12.321], [9.993, 3.36, 6.255], [0.443, 5.142, 10.453], [2.687, 0.987, 11.166], [3.708, 4.437, 5.967], [0.609, 10.166, 9.878], [3.584, 1.677, 6.576], [5.586, 2.488, 15.021], [7.146, 3.866, 6.161], [3.148, 4.233, 10.584], [3.001, 8.642, 10.36], [8.515, 9.997, 10.097], [2.972, 8.02, 11.848], [5.812, 2.971, 5.931], [4.355, 3.479, 17.302], [0.425, 6.881, 24.427], [7.429, 6.881, 24.42], [3.928, 0.262, 22.949], [5.677, 2.926, 24.05], [7.428, 0.264, 22.951], [5.678, 4.397, 22.657], [9.18, 6.926, 22.464], [9.177, 2.926, 24.056], [9.355, 0.632, 18.795], [3.811, 9.678, 19.26], [9.546, 8.46, 18.22], [0.566, 9.819, 18.786], [5.679, 6.925, 22.464], [9.178, 4.397, 22.666], [4.105, 4.577, 18.903], [7.524, 8.191, 20.292], [4.027, 5.734, 20.806], [9.296, 1.833, 20.397], [7.428, 5.512, 22.947], [7.424, 4.074, 24.477], [0.437, 5.808, 20.838], [0.428, 5.514, 22.952], [0.339, 4.502, 19.143], [3.732, 2.997, 20.152], [5.543, 8.625, 18.781], [4.207, 3.956, 15.097], [2.008, 1.921, 20.307], [8.785, 2.537, 15.905], [5.292, 0.761, 18.774], [2.174, 1.677, 22.467], [2.177, 9.65, 22.666], [9.312, 7.256, 20.306], [0.435, 0.521, 20.764], [7.067, 8.264, 16.581], [0.426, 0.264, 22.953], [5.68, 1.674, 22.467], [5.653, 7.165, 20.274], [2.174, 6.928, 22.469], [2.292, 0.499, 18.923], [3.928, 5.513, 22.948], [0.428, 8.361, 20.482], [3.929, 6.879, 24.423], [4.662, 0.871, 12.755], [9.177, 9.648, 22.661], [3.928, 4.072, 24.475], [3.931, 0.532, 20.898], [5.678, 9.646, 22.66], [5.482, 1.868, 20.393], [7.387, 0.932, 20.662], [7.383, 5.543, 20.666], [0.427, 1.632, 24.428], [2.654, 2.79, 15.437], [10.14, 6.684, 16.897], [2.178, 2.926, 24.053], [1.1, 2.716, 18.476], [7.426, 9.323, 24.477], [0.424, 9.324, 24.478], [0.221, 4.758, 16.966], [5.235, 6.186, 18.498], [2.191, 7.054, 20.35], [2.176, 8.176, 24.054], [3.928, 9.321, 24.477], [0.428, 4.074, 24.48], [0.407, 3.132, 20.764], [7.428, 1.631, 24.426], [3.934, 8.236, 20.705], [3.927, 1.63, 24.422], [2.178, 4.399, 22.664], [9.177, 1.677, 22.47], [5.678, 8.175, 24.05], [9.177, 8.175, 24.05], [5.287, 9.896, 14.879], [4.331, 5.894, 15.612], [0.437, 2.458, 16.188], [7.478, 9.864, 18.411], [9.478, 6.006, 18.762], [4.877, 7.719, 16.551], [8.173, 8.25, 15.748], [3.839, 9.587, 17.16], [4.503, 1.139, 16.498], [0.683, 9.57, 14.859], [7.394, 4.319, 19.99], [2.199, 5.443, 18.959], [8.722, 9.421, 15.322], [7.748, 1.078, 14.696], [10.28, 0.988, 14.449], [1.055, 7.728, 16.086], [6.181, 3.712, 19.714], [0.705, 10.584, 16.855], [2.813, 10.453, 14.493], [8.775, 7.033, 15.54], [8.568, 3.647, 19.709], [6.795, 0.597, 16.697], [2.221, 8.386, 18.812]]}, "run_times": ["melt and quench of 2 cells with the learned potential PET-MAD, 64 runs (167 atoms): 2,367 to 5,486 s each on 4 vCPUs (AMD EPYC, Intel Xeon).", "r²SCAN relaxation, 128 runs (167 atoms): 151 to 1,305 s each on 16 vCPUs (AMD EPYC, Intel Xeon).", "HSE06 single point, 4 runs (167 atoms): 779 to 1,494 s each on 16 vCPUs (AMD EPYC, Intel Xeon)."]}